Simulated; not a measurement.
{"formula": "Hf2Co3Ga", "space_group": "P6_3/mmc", "property": "magnetic ground state among collinear orders", "method": {"name": "r²SCAN", "program": "dft", "known_error": "On metals of V to Ni other than oxides and halides in our tests, it told rightly whether a magnet has a net moment or is an antiferromagnet in 82 of 96, made strong magnets' net moments 14% too large on average, and gave moments to 13 of 22 that have no magnetic order. Its competing phases and elements may have used any of our builds. Put on one zero, their energies agreed within 0.13 meV per atom in nine of ten, but about one magnetic run in fifty ended in another state."}, "notes": ["The moments are spins alone, and a site's is that within a sphere whose radius is about 0.4 of its atom's shortest bond.", "The values with spin–orbit coupling rest on a further run, with no atom moved and the spins started along c. All the others leave it out.", "r²SCAN puts the magnetic metals Cr, Fe and Co too low in energy beside many of their compounds, so one that has been made can seem unstable, most of all where that element is among its competing phases.", "Plain r²SCAN's moments in the antiferromagnetic metals that we tested were about right where the measured ones are large, but 1 to 2 μB too high where those are about 2 μB or less. Plain r²SCAN also gives moments, small or large, to many metals that have no magnetic order."], "caution": "Some of these results are doubtful; see the notes after them.", "values": {"magnetic_order": "antiferromagnetic", "kind_of_order_is_decided_in_this_method": true, "net_moment_μB_per_formula_unit": 0.0, "site_moments_μB": {"Hf": [0.11, -0.11], "Co": [1.43, -1.43]}, "with_spin_orbit": {"sizes_of_spin_moments_μB": {"Co": 1.43}}, "without_it_on_the_same_k_points": {"sizes_of_spin_moments_μB": {"Co": 1.44}}, "list_of_orders": [{"order": "the ground state's order (spins opposed in none of the Co–Co pairs at 2.40 Å, none at 2.59 Å, all at 4.17 Å and none at 4.32 Å)", "energy_meV_per_magnetic_atom": -20}, {"order": "spins opposed in 2/3 of the Co–Co pairs at 2.40 Å, none at 2.59 Å, all at 4.17 Å and 2/3 at 4.32 Å (0.7 to 1.1 μB on Co)", "energy_meV_per_magnetic_atom": -1.5}, {"order": "parallel spins", "energy_meV_per_magnetic_atom": 0}, {"order": "spins opposed in none of the Co–Co pairs at 2.40 Å, 2/3 at 2.59 Å, 1/3 at 4.17 Å and 2/3 at 4.32 Å (1.1 μB on Co)", "energy_meV_per_magnetic_atom": 4.7}]}, "structure": {"cell": {"a": 4.928, "c": 8.146}, "sites": [["Hf", "4f", "1/3", "2/3", 0.0703], ["Co", "6h", 0.8262, 0.6524, 0.25], ["Ga", "2a", 0, 0, 0]], "relaxed_in": "r²SCAN", "starting_structure": "a calculated one from the Alexandria database"}, "ground_state": {"method": "r²SCAN", "program": "dft", "energy_above_hull_meV_per_atom": 74}, "notes_on_the_results": {"notes": ["By their coarse meshes of k-points, the list's energies can be several meV off.", "Spins are parallel out to 4.27 Å, and opposed in all of the Co–Co pairs at 4.33 Å and in 2/5 at 4.93 Å. The spins form alternating (001) layers, 4.1 Å apart.", "This is the lowest state found from 22 collinear starts. The list's distances and energies, per Co, are from rougher runs with fewer k-points, on one structure from earlier in the search, far from the final one. With the two compared states relaxed and with the full k-points, this state lies 27 meV per Co below parallel spins. The list leaves out further states, from +5.1 up."]}}